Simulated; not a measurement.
{"formula": "Hg3Se2Br2", "space_group": "C2/m", "property": "the gap, split-off energies, and Rashba and valley splittings of an insulator", "method": {"name": "a study of the band edges with spin–orbit coupling, starting from the crystal as relaxed in r²SCAN+rVV10", "program": "dft", "settings": {"functional": "r2SCAN"}, "run_in": "r²SCAN with spin–orbit coupling", "as_run": ["The DFT code calculated the crystal again in r²SCAN with spin–orbit coupling, self-consistently and with no atom moved."], "in_general": "The DFT code finds the band edges self-consistently with spin–orbit coupling, on the ground state's structure. A Rashba or other linear coefficient is half the slope at which the spins' branches part, from where time reversal joins them. In r²SCAN, split-off energies lie typically 5% under the measurements in Carrier and Wei (arXiv:cond-mat/0403409). One giant Rashba splitting matches Sakano's photoemission (arXiv:1205.3005). The gaps are too narrow. The DFT code gives the levels and spins. Our own scripts take their differences and slopes, and take the crystal field out of a split-off energy by Hopfield's model."}, "notes": ["The DFT code calculated the crystal again in r²SCAN with spin–orbit coupling, self-consistently and with no atom moved.", "The crystal has an inversion, which with time reversal keeps every level twofold, so no band's spins are split."], "structure": {"cell": {"a": 17.515, "b": 9.339, "c": 9.889, "beta": 90.53}, "sites": [["Hg", "4e", 0.25, 0.25, 0], ["Hg", "4g", 0, 0.2382, 0], ["Hg", "4i", 0.2262, 0, 0.2842], ["Hg", "4i", 0.4723, 0, 0.7263], ["Hg", "8j", 0.1231, 0.224, 0.7044], ["Se", "8j", 0.0202, 0.232, 0.2535], ["Se", "8j", 0.2334, 0.268, 0.2538], ["Br", "4i", 0.1173, 0, 0.5057], ["Br", "4i", 0.1272, 0, 0.9764], ["Br", "4i", 0.3762, 0, 0.4718], ["Br", "4i", 0.3768, 0, 0.0259]], "relaxed_in": "r²SCAN+rVV10", "starting_structure": "a measured one from the Crystallography Open Database"}, "values": {"band_gap_with_spin–orbit_coupling_in_r²SCAN_in_eV": 1.74, "split-off_energy_of_the_valence_edge_in_r²SCAN_in_eV": null, "spin_splitting_at_the_valence_edge_in_r²SCAN_in_meV": 0, "linear_coefficient_of_the_valence_edge's_spin_splitting_in_r²SCAN_in_eV_Å": 0, "share_of_Rashba's_pattern_in_the_valence_edge's_spins_in_r²SCAN_in_%": 0, "share_of_the_valence_edge's_spins_on_one_axis_in_r²SCAN_in_%": null, "overall_share_of_the_valence_edge's_spins_on_one_axis_in_r²SCAN_in_%": null, "split-off_energy_of_the_conduction_edge_in_r²SCAN_in_eV": null, "spin_splitting_at_the_conduction_edge_in_r²SCAN_in_meV": 0, "linear_coefficient_of_the_conduction_edge's_spin_splitting_in_r²SCAN_in_eV_Å": 0, "share_of_Rashba's_pattern_in_the_conduction_edge's_spins_in_r²SCAN_in_%": 0, "share_of_the_conduction_edge's_spins_on_one_axis_in_r²SCAN_in_%": null, "overall_share_of_the_conduction_edge's_spins_on_one_axis_in_r²SCAN_in_%": null, "valley_splitting_of_the_valence_edge_in_r²SCAN_in_meV": 0}, "notes_on_the_results": {"notes": ["Band gap with the coupling: 1.74 eV, indirect, from the zone-boundary point k = (1, 0, 0) to Γ, against 1.78 eV without it. Here k is in the reciprocal axes of the conventional cell.", "Without the coupling, neither edge is a threefold level that lies clear of the other bands, so no split-off energy is given."]}, "run_times": {"this_calculation": ["r²SCAN single point (28 atoms, 18 k-points): 31 s on 4 vCPUs (AMD EPYC).", "r²SCAN single point (28 atoms, 50 k-points): 51 s on 16 vCPUs (Intel Xeon).", "r²SCAN single point with band energies, 2 runs (28 atoms, 18 k-points): 18 s (bands at 10 k-points) and 29 s (bands at 51 k-points) on 16 vCPUs.", "r²SCAN+SOC single point with band energies (28 atoms, 18 k-points, with a search for the band edges over many further k-points): 48 s on 16 vCPUs (AMD EPYC).", "Together these used 41 vCPU-minutes."]}}